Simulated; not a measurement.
{"formula": "MnIn2F8", "space_group": "C2/m", "property": "band gap and magnetic moments under pressure", "method": {"name": "r²SCAN+U (U = 1.7 eV on Mn), from cells of slightly less and more volume with the shape and atoms relaxed, at 0 K", "program": "dft", "known_error": "In our tests of r²SCAN on nine mostly stiff crystals without moments, the gap's dE/d ln V was on average 1.0 eV from the measured one and its dE/dP 7 meV per GPa, though a soft crystal's error per GPa can be many times that, and those tests say nothing of a magnet's slopes."}, "notes": ["The remaining notes are on the crystal's structure and ground state.", "In our tests on five chlorides and bromides, the gap in r²SCAN with a U was up to 1.5 eV too narrow. We have tested no fluoride, whose gap may be several eV too narrow.", "r²SCAN+U can choose the wrong magnetic order, or give one to a crystal that really has none."], "values": {"gap_slope_with_pressure_meV_per_GPa": -73.5, "gap_slope_with_log_volume_eV": 5.32, "least_direct_gap_slope_with_log_volume_eV": 5.32, "log_moment_slope_with_log_volume": 0.02, "hydrostatic_bulk_modulus_GPa": 72.4}, "structure": {"cell": {"a": 8.867, "b": 6.678, "c": 5.153, "beta": 104.16}, "sites": [["Mn", "2a", 0, 0, 0], ["In", "4i", 0.3201, 0, 0.5631], ["F", "4i", 0.1661, 0, 0.7964], ["F", "4i", 0.4361, 0, 0.252], ["F", "8j", 0.1455, 0.1939, 0.2988]], "relaxed_in": "r²SCAN+U (U = 1.7 eV on Mn)", "starting_structure": "a calculated one from the Alexandria database"}, "ground_state": {"method": "r²SCAN+U", "program": "dft", "energy_above_hull_meV_per_atom": 21, "band_gap_eV": 2.14, "magnetic_order": "antiferromagnetic"}, "notes_on_the_results": {"notes": ["With 2% less and more volume (steps of 0.02 in ln V), and the shape and atoms relaxed, in the same magnetic order, the pressure changes by +1.49 and −1.41 GPa, which is a bulk modulus of 72.4 GPa. Each 1% of volume changes a by −0.10%, b by 0.26% and c by 0.80%, and the angles too.", "The r²SCAN+U gap changes by −109 meV when squeezed and by +104 meV when stretched, so dE/d ln V is 5.32 eV and dE/dP is −73.5 meV per GPa.", "The least direct gap changes by −109 meV when squeezed and by +104 meV when stretched, so its dE/d ln V is 5.32 eV and its dE/dP is −73.4 meV per GPa.", "The integral of the spin density's size, which is 0.45 μB per atom, changes by −0.05% when squeezed and by +0.04% when stretched, so d ln m/d ln V is 0.02."]}, "run_times": {"this_property": ["r²SCAN+U relaxation in a fixed cell, 9 runs (22 atoms, 144 k-points, spin-polarised): from 19 s (2 steps) to 39 s (4 steps) on 16 vCPUs (AMD EPYC), summing to 4.5 min.", "r²SCAN+U single point with band energies, 3 runs (22 atoms, 144 k-points, bands at 47 k-points, spin-polarised): 19 to 23 s each on 16 vCPUs (AMD EPYC), summing to 64 s.", "Together these used 90 vCPU-minutes."]}}